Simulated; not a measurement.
{"formula": "SrAg2TiF8", "space_group": "P2/m", "property": "effective masses", "method": {"name": "r²SCAN without spin–orbit coupling or phonons, as the bare bands' conductivity masses, averaged over each edge's carriers at 300 K", "program": "The DFT code and BoltzTraP2 26.3.1"}, "notes": ["A carrier's mass is the harmonic mean over directions.", "The distance to the next band is the least at one k-point, among the states within 0.1 eV of the edge.", "A density-of-states mass gives the effective density of states at 300 K, and can lie under the conductivity mass where a band isn't parabolic.", "Values are capped at 50 mₑ. A heavier mass is only rough, and the interpolation's noise can make it far too light.", "Coordinates of k are in the reciprocal axes of the conventional cell.", "The remaining notes are on the crystal's structure and ground state.", "r²SCAN puts Cu's and Ag's filled d levels too high, so such a compound's gap is typically 1 to 2 eV too narrow, and can close."], "caution": "Some of these results are doubtful; see the notes after them.", "structure": {"cell": {"a": 4.372, "b": 7.307, "c": 5.617, "beta": 95.18}, "sites": [["Ag", "2i", 0, 0.2542, 0], ["Sr", "1g", 0.5, 0, 0.5], ["Ti", "1h", 0.5, 0.5, 0.5], ["F", "2m", 0.0106, 0, 0.2595], ["F", "2n", 0.141, 0.5, 0.2956], ["F", "4o", 0.3763, 0.3069, 0.6942]], "relaxed_in": "r²SCAN", "starting_structure": "a calculated one from the Alexandria database"}, "values": {"electron_mass_mₑ": 6.8, "electron_masses_by_direction_mₑ": {"normal to the bc plane": 4.0, "along c": 7.5, "along b": 16}, "electron_density_of_states_mass_mₑ": 5.6, "effective_density_of_conduction_states_at_300_K_per_cm3": 3.3e+20, "conduction_bottom_at": "zone-boundary point k = (0.5, 0, −0.5)", "distance_to_the_next_conduction_band_eV": 0.16, "hole_mass_mₑ": 9.4, "hole_masses_by_direction_mₑ": {"along b": 5.2, "at 11° from the normal to the ab plane": 9.2, "at 11° from a": "over 50"}, "hole_density_of_states_mass_mₑ": 13, "effective_density_of_valence_states_at_300_K_per_cm3": 1.1e+21, "valence_top_at": "zone-boundary point k = (0.5, 0, 0)", "distance_to_the_next_valence_band_eV": 0.21}, "ground_state": {"method": "r²SCAN", "program": "dft", "energy_above_hull_meV_per_atom": 64, "magnetic_order": "none"}, "notes_on_the_results": {"notes": ["Holes, whose edge lies at the zone-boundary point k = (0.5, 0, 0): 5.18 mₑ along b, 9.19 at 11° from the normal to the ab plane and 62 at 11° from a, with a harmonic mean of 9.44. Their density-of-states mass, with all bands and valleys, is 12.8 mₑ. At the edge's own wavevector, the next band lies 0.37 eV lower. Among the states within 0.1 eV of the edge, that vertical distance falls to about 0.21 eV.", "The gap of these bands, 1.92 eV, is well under HSE06's with spin–orbit coupling, 3.40, so their edges may be other states than the real ones, or have other shapes."], "on_the_method": {"known_error": "We have no test on bands as narrow as its electrons' and holes', whose masses depend strongly on the functional, and whose real carriers often hop as small polarons."}}, "run_times": {"this_property": ["r²SCAN single point with band energies, 4 runs (12 atoms, 48 k-points): from 9 s (bands at 100 k-points) to 11 s (bands at 320 k-points) on 16 vCPUs (AMD EPYC), summing to 42 s.", "r²SCAN single point with band energies (12 atoms, 48 k-points, bands at 1 k-point): 7 s on 4 vCPUs (AMD EPYC).", "BoltzTraP2, band interpolation and Boltzmann transport (12 atoms, 5 bands, 355 irreducible k-points): 5 s on 4 vCPUs (AMD EPYC).", "Together these used 12 vCPU-minutes."]}}